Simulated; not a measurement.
{"formula": "KBeTiTe3", "space_group": "P2_1/m", "property": "magnetic ground state among collinear orders", "method": {"name": "r²SCAN+rVV10", "program": "dft", "known_error": "On metals with no moment on V to Ni or in an f shell in our tests, it told rightly whether a magnet has a net moment or is an antiferromagnet in 4 of 7, gave moments to 7 of 18 that have no magnetic order, and made weak magnets' moments several times too large. Its competing phases and elements may have used any of our builds. Put on one zero, their energies agreed within 0.13 meV per atom in nine of ten, but about one magnetic run in fifty ended in another state."}, "notes": ["The moments are spins alone, and a site's is that within a sphere whose radius is about 0.4 of its atom's shortest bond.", "A label such as Te2 counts that element's sites, in the structure's order.", "The values with spin–orbit coupling rest on a further run, with no atom moved and the spins started along c. All the others leave it out.", "The polarisation is averaged over about 0.1 eV.", "r²SCAN+rVV10 can give a metal moments that are too large, or that the real one lacks, and can choose the wrong order."], "caution": "Some of these results are doubtful; see the notes after them.", "values": {"magnetic_order": "ferromagnetic", "kind_of_order_is_decided_in_this_method": false, "net_moment_μB_per_formula_unit": 1.0, "magnetisation_T": 0.067, "site_moments_μB": {"Ti": 0.91, "Te2": -0.06}, "spin_polarisation_at_fermi_level_percent": 100, "whole_band_gap_of_the_insulating_spin_eV": 0.79, "with_spin_orbit": {"sizes_of_spin_moments_μB": {"Ti": 0.91}, "net_spin_moment_μB_per_formula_unit": 1.0}, "without_it_on_the_same_k_points": {"sizes_of_spin_moments_μB": {"Ti": 0.91}, "net_spin_moment_μB_per_formula_unit": 1.0}, "list_of_orders": [{"order": "parallel spins", "energy_meV_per_magnetic_atom": 0}, {"order": "spins opposed in none of the Ti–Ti pairs at 3.50 Å, none at 8.23 Å and all at 8.27 Å", "energy_meV_per_magnetic_atom": 0.6}, {"order": "spins opposed in none of the Ti–Ti pairs at 3.50 Å, all at 8.23 Å and none at 8.27 Å", "energy_meV_per_magnetic_atom": 1.4}, {"order": "spins opposed in none of the Ti–Ti pairs at 3.50 Å, all at 8.23 Å and all at 8.27 Å", "energy_meV_per_magnetic_atom": 1.9}, {"order": "spins opposed in all of the Ti–Ti pairs at 3.50 Å, none at 8.23 Å and none at 8.27 Å (0.6 μB on Ti)", "energy_meV_per_magnetic_atom": 163}]}, "structure": {"cell": {"a": 9.495, "b": 4.005, "c": 9.757, "beta": 111.46}, "sites": [["K", "2e", 0.1879, 0.25, 0.2341], ["Be", "2e", 0.0771, 0.25, 0.5946], ["Ti", "2e", 0.6408, 0.25, 0.1236], ["Te", "2e", 0.138, 0.25, 0.8586], ["Te", "2e", 0.5369, 0.25, 0.8222], ["Te", "2e", 0.7961, 0.25, 0.4602]], "relaxed_in": "r²SCAN+rVV10", "starting_structure": "a calculated one from the Alexandria database"}, "ground_state": {"method": "r²SCAN+rVV10", "program": "dft", "energy_above_hull_meV_per_atom": 20}, "notes_on_the_results": {"notes": ["By their coarse meshes of k-points, the list's energies can be several meV off.", "The magnetic order is undecided, since the lowest states are too close to rank with confidence. One of them has opposed spins and no net moment, and the values are for another.", "This is the lowest state found from 13 collinear starts. The list's distances and energies, per Ti, are from rougher runs with fewer k-points, on the structure relaxed from parallel spins. With the full k-points, and relaxed only where that promised a gain, the best other state lies 0.7 meV per Ti higher. The list leaves out further states, from +56 up.", "It is a half-metal, with its gap in the minority spin.", "The ground state's bands, in r²SCAN+rVV10, touch or overlap only slightly, and that functional can close a real gap."]}}